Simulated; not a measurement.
{"formula": "Ba3Al(BO3)3", "space_group": "R-3", "property": "point defect", "of": {"defect": "Nd on Ba's site"}, "method": {"name": "HSE06 supercell at one k-point, with the atoms held where r²SCAN left them after a search in PBEsol, and corrected for its size, with the 4f electrons of Nd held in the core, as many as Nd³⁺ has", "program": "VASP 6.6.1, with our DFT code for the band gap and the permittivities, and pydefect 0.10.1 for the correction", "known_error": "This sort of defect wasn't checked systematically, but donors' levels deeper than 0.1 eV were 0.3 eV from measured ones on average, and anion vacancies' 0.5 eV; any level at which the 4f shell of Nd gains or loses an electron is missing, and so is any charge that needs one."}, "notes": ["Charges from +1 to −1 were calculated, in a supercell of 128 atoms whose images lie 12.6 Å apart. There, at one mean-value k-point, away from Γ, VASP relaxed eleven defect structures with PBEsol, and then, with r²SCAN, the best at each charge that the defect held. A relaxation stops, often at its first step in the second functional, once it is predicted to gain under 4 meV more in the first or 8 meV in the second, and that gain is counted. One that runs out of steps may have up to 50 meV left. The size correction (after Kumagai and Oba) uses a static permittivity of 10.1 to 10.5 by axis.", "The 4f electrons of Nd are held in the core, so any band edge, level or trapping that they would bring is left out.", "Only the nearest neighbours are listed, so longer bonds may be left out.", "The remaining notes are on the crystal's structure and ground state.", "The gap in r²SCAN is typically 20 to 30% too narrow, by our tests."], "caution": "Some of these results are doubtful; see the notes after them.", "values": {"host_band_gap_eV": 6.34, "stable_charges": [1, 0, -1], "transition_levels": [{"charges": "+1/0", "above_valence_band_eV": 5.11, "below_conduction_band_eV": 1.23}, {"charges": "0/-1", "above_valence_band_eV": 5.51, "below_conduction_band_eV": 0.83}]}, "structure": {"cell": {"a": 12.593, "c": 9.005}, "sites": [["Ba", "18f", 0.0377, 0.4717, 0.3012], ["Al", "3a", 0, 0, 0], ["Al", "3b", 0, 0, 0.5], ["B", "18f", 0.051, 0.173, 0.2333], ["O", "18f", 0.0153, 0.2562, 0.1935], ["O", "18f", 0.0268, 0.8914, 0.1315], ["O", "18f", 0.044, 0.1422, 0.3821]], "relaxed_in": "r²SCAN", "starting_structure": "a guess, made by putting other elements into another crystal's structure, and relaxing or resizing it with learned potentials"}, "ground_state": {"method": "r²SCAN", "program": "our DFT code", "energy_above_hull_meV_per_atom": 2, "magnetic_order": "none"}, "notes_on_the_results": {"notes": ["VASP then ran HSE06 on three of the defect's structures and on the perfect cell, with the atoms held. Those are the states that were stable in r²SCAN or might become so, and the hybrid hasn't tested any other charge. The valence-band top is the perfect cell's highest level, moved by r²SCAN's step from its k-point to the true top, and the gap of 6.3 eV is HSE06's by our DFT code.", "As the Fermi level rises through the gap, the defect's charge goes from +1 to 0, then −1. (+1/0) lies 5.11 eV above the valence-band top and 1.23 eV below the conduction-band bottom. (0/−1) lies 5.51 eV above the valence-band top and 0.83 eV below the conduction-band bottom.", "Counting from the valence-band top, the study from r²SCAN's energies, in the same gap, has (+1/0) at 5.12 eV; (0/−1) at 5.56 eV.", "At a charge of +1, it has 9 O at 2.50 to 2.83 Å and 3 B at 2.84 to 3.10 Å, where Ba had 9 O at 2.72 to 2.96 Å and 3 B at 3.00 to 3.18 Å. At a charge of 0, with one unpaired electron and 62% of the atoms' spin on one Nd, it has 8 O at 2.52 to 2.90 Å and 3 B at 2.68 to 3.27 Å, where Ba had 9 O at 2.72 to 2.96 Å and 3 B at 3.00 to 3.18 Å (of which 1 O is now 3.17 Å away). At a charge of −1, it has 2 B at 2.44 to 3.10 Å and 8 O at 2.51 to 2.98 Å, where Ba had 9 O at 2.72 to 2.96 Å and 3 B at 3.00 to 3.18 Å (of which 1 B is now 3.38 Å away and 1 O is now 3.32 Å away), and lies 0.4 Å off the site.", "In the study in r²SCAN, the last electron at a charge of −1 is bound hardly more deeply, if at all, than one that traps itself in the perfect crystal, which gains 0.78 eV with its self-interaction avoided. So it may belong or pass to the host, and that charge may not be stable. HSE06 often makes so wide a gap too narrow, by a few tenths of an eV or, in the widest, by over 2 eV, so levels may lie further from one edge or both than is given, and one just inside the true gap may be missed."]}, "run_times": {"this_property": ["Our DFT code, r²SCAN single point (32 atoms, 3×3×3 k-mesh): 16 s on 4 vCPUs (AMD EPYC).", "Our DFT code, HSE06 single point with band energies (32 atoms, 3×3×3 k-mesh, bands at 1 k-point): 84 s on 16 vCPUs (AMD EPYC).", "Our DFT code, r²SCAN single point with band energies (32 atoms, 54 k-points, bands at 4 k-points): 10 s on 16 vCPUs (AMD EPYC).", "Our DFT code, r²SCAN DFPT Γ-point phonons, permittivity and Born charges with their ground state (32 atoms, 3×3×3 k-mesh, further k-points of its own for the field's response): 43 s on 16 vCPUs (AMD EPYC).", "pydefect, finite-size charge corrections, 12 runs: 2 to 4 s each on 4 vCPUs (AMD EPYC), summing to 32 s.", "Its runs, timed or not, include those on the perfect crystal, and the semilocal search for the defect's structures."]}}